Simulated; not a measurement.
{"formula": "TiV7O12", "space_group": "P1", "property": "band gap and magnetic moments under pressure", "method": {"name": "r²SCAN+U (U = 1.4 eV on Ti and 1 eV on V), from cells of slightly less and more volume with the shape and atoms relaxed, at 0 K", "program": "dft", "known_error": "In our tests of r²SCAN on nine mostly stiff crystals without moments, the gap's dE/d ln V was on average 1.0 eV from the measured one and its dE/dP 7 meV per GPa, though a soft crystal's error per GPa can be many times that, and those tests say nothing of a magnet's slopes."}, "notes": ["The remaining notes are on the crystal's structure and ground state.", "In our tests on oxides, the gap in r²SCAN with a U missed measured ones by 0.5 eV on average, and was about as often too wide as too narrow.", "r²SCAN+U can choose the wrong magnetic order, or give one to a crystal that really has none."], "caution": "The crystal's structure or ground state is in some doubt; see the notes after the results.", "values": {"gap_slope_with_pressure_meV_per_GPa": -4.6, "gap_slope_with_log_volume_eV": 1.01, "least_direct_gap_slope_with_log_volume_eV": null, "log_moment_slope_with_log_volume": 0.29, "hydrostatic_bulk_modulus_GPa": 217}, "structure": {"cell": {"a": 5.021, "b": 5.482, "c": 7.461, "alpha": 96.56, "beta": 90, "gamma": 89.73}, "sites": [["Ti", "1a", -0.0074, 0.0037, -0.0022], ["V", "1a", -0.0054, 0.4114, 0.2979], ["V", "1a", 0.4973, 0.5171, 0.4896], ["V", "1a", 0.4956, 0.9069, 0.7904], ["V", "1a", 0.4953, 0.5067, 0.9921], ["V", "1a", 0.501, 0.9005, 0.3005], ["V", "1a", 0.9962, 0.0157, 0.4921], ["V", "1a", 0.9969, 0.4061, 0.7929], ["O", "1a", 0.1491, 0.3611, 0.5505], ["O", "1a", 0.1451, 0.0566, 0.2317], ["O", "1a", 0.1806, 0.7122, 0.8986], ["O", "1a", 0.3058, 0.2001, 0.8969], ["O", "1a", 0.3403, 0.8668, 0.5503], ["O", "1a", 0.3396, 0.5507, 0.2338], ["O", "1a", 0.6445, 0.5582, 0.7438], ["O", "1a", 0.6611, 0.8626, 0.043], ["O", "1a", 0.6918, 0.2111, 0.3935], ["O", "1a", 0.8144, 0.7117, 0.3956], ["O", "1a", 0.8499, 0.0586, 0.7451], ["O", "1a", 0.843, 0.3559, 0.0405]], "relaxed_in": "r²SCAN+U (U = 1.4 eV on Ti and 1 eV on V)", "starting_structure": "a guess, made by putting other elements into another crystal's structure, and relaxing or resizing it with learned potentials"}, "ground_state": {"method": "r²SCAN+U", "program": "dft", "energy_above_hull_meV_per_atom": 2, "band_gap_eV": 0.5, "magnetic_order": "antiferromagnetic"}, "notes_on_the_results": {"notes": ["With 2% less and more volume (steps of 0.02 in ln V), and the shape and atoms relaxed, in the same magnetic order, the pressure changes by +4.52 and −4.15 GPa, which is a bulk modulus of 217 GPa. Each 1% of volume changes a by 0.36%, b by 0.29% and c by 0.34%, and the angles too.", "The r²SCAN+U gap changes by −19 meV when squeezed and by +22 meV when stretched, so dE/d ln V is 1.01 eV and dE/dP is −4.6 meV per GPa.", "The least direct gap is given no slope, since the cell folds the bands of a smaller one.", "The integral of the spin density's size, which is 0.74 μB per atom, changes by −0.59% when squeezed and by +0.57% when stretched, so d ln m/d ln V is 0.29.", "The remaining notes are on the crystal's structure and ground state.", "Against the structure on which the magnetic orders were first compared, the lowest one's relaxation strains the crystal by up to 1.1% and shifts atoms by up to 0.08 Å."]}, "run_times": {"this_property": ["r²SCAN+U relaxation in a fixed cell, 9 runs (40 atoms, 112 k-points, spin-polarised): from 3.9 min (4 steps) to 8.0 min (6 steps) on 16 vCPUs (AMD EPYC), summing to 55 min.", "r²SCAN+U single point with band energies, 3 runs (40 atoms, 112 k-points, bands at 77 k-points, spin-polarised): 2.4 to 2.5 min each on 16 vCPUs (AMD EPYC), summing to 7.3 min.", "Together these used 17 vCPU-hours."]}}